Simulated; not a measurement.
{"formula": "Rb2ThBr4Cl2", "space_group": "C2/m", "property": "electric field gradients and quadrupole couplings", "method": {"name": "r²SCAN+rVV10", "program": "dft", "known_error": "In our tests on 74 crystals, 83 quadrupole couplings of various elements lay typically 10% from the measured ones, and within 25% four times in five, though small ones can be far off."}, "notes": ["The gradients are for atoms at rest. Vzz is the tensor's principal value of largest size. A coupling is the size of eQVzz/h, for the isotope's tabulated quadrupole moment Q (Stone, IAEA, INDC(NDS)-0833, 2021).", "Spin–orbit coupling is left out, which can move the gradients at and beside Th. In our tests it moved some heavy elements' by next to nothing, and Bi's in Bi₂Se₃ by over half.", "We haven't compared a gradient at Th with measurement, so the known error doesn't cover it.", "The remaining notes are on the crystal's structure and ground state.", "The gap of a halide in r²SCAN+rVV10 is typically 25 to 35% too narrow, by our tests."], "caution": "Some of these results are doubtful; see the notes after them.", "structure": {"cell": {"a": 13.061, "b": 7.726, "c": 7.93, "beta": 128.11}, "sites": [["Rb", "4i", 0.247, 0, 0.7633], ["Th", "2a", 0, 0, 0], ["Br", "8j", 0.0378, 0.2573, 0.2897], ["Cl", "4i", 0.2527, 0, 0.1844]], "relaxed_in": "r²SCAN+rVV10", "starting_structure": "a calculated one, made by putting other elements into a structure from the Materials Project or the Crystallography Open Database and relaxing it with the learned potential PET-OMat"}, "values": {"sites": {"Rb": {"Vzz_1e21_V_per_m2": -2.03, "asymmetry": 0.15, "isotope": "87Rb", "quadrupole_coupling_size_MHz": 6.56, "highest_NQR_line_MHz": 3.29}, "Th": {"Vzz_1e21_V_per_m2": -14.7, "asymmetry": 0.37, "isotope": "229Th", "quadrupole_coupling_size_MHz": 1104, "highest_NQR_line_MHz": 323}, "Br": {"Vzz_1e21_V_per_m2": -2.65, "asymmetry": 0.92, "isotope": "79Br", "quadrupole_coupling_size_MHz": 19.8, "highest_NQR_line_MHz": 11.2}, "Cl": {"Vzz_1e21_V_per_m2": -1.02, "asymmetry": 0.44, "Vzz_axis": "at 75° to its shortest bond (to Th)", "isotope": "35Cl", "quadrupole_coupling_size_MHz": 2.02, "highest_NQR_line_MHz": 1.04}}}, "ground_state": {"method": "r²SCAN+rVV10", "program": "dft", "energy_above_hull_meV_per_atom": 34, "magnetic_order": "none"}, "notes_on_the_results": {"notes": ["By Löwdin's projections, Cl's p orbital along the axis of Vzz holds 1.85 electrons, and the two across it 1.81 each on average. These counts move charge from anions to cations, so they compare only between sites with like neighbours, and to about 0.03 electron. In our tests an imbalance of under 0.2 electron followed the gradient poorly.", "Where the asymmetry is near 1, Vzz's sign and axis say little."]}, "run_times": {"this_property": ["r²SCAN+rVV10 single point with electric field gradients (9 atoms, 5×5×5 k-mesh): 13 s on 4 vCPUs (AMD EPYC).", "r²SCAN+rVV10 single point (9 atoms, 5×5×5 k-mesh): 16 s on 4 vCPUs (AMD EPYC).", "Together these used 1.9 vCPU-minutes."]}}